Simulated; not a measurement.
{"formula": "Co2Te2BrCl", "space_group": "Pmm2", "property": "relaxed structure and formation energy", "method": {"name": "r²SCAN+rVV10", "program": "dft", "known_error": "On layered crystals in our tests, it missed measured formation enthalpies by 0.08 eV per atom and volumes by 1.9% on average. Its competing phases and elements may have used any of our builds. Put on one zero, their energies agreed within 0.13 meV per atom in nine of ten, but about one magnetic run in fifty ended in another state."}, "notes": ["A learned potential took the relaxation's first steps, and DFT finished it. No distortion of lower symmetry was looked for, except any that an order of spins or orbitals brings, so the crystal may be unstable against one.", "The values with spin–orbit coupling rest on a further run, with no atom moved and the spins started along c. All the others leave it out.", "The hull is built from a list of measured and predicted phases of these elements, in the same method. Most of those were relaxed by a learned potential and then loosely by DFT, which in a few left the potential's cell as it was.", "In our tests the cohesive energies of 22 transition metals missed by 0.4 eV per atom on average, and a compound carries its elements' errors in proportion.", "A label such as Co1 counts that element's sites, in the structure's order.", "Our list of phases has no other structure of this formula, so none was compared.", "Without a U, r²SCAN+rVV10 can turn an insulating oxide or halide with moments into a metal.", "r²SCAN+rVV10 can give a metal moments that are too large, or that the real one lacks, and can choose the wrong order."], "caution": "Some of these results are doubtful; see the notes after them.", "values": {"formation_energy_eV_per_atom": -0.367, "energy_above_hull_meV_per_atom": 154, "cohesive_energy_eV_per_atom": 3.33, "band_gap_eV": 0.0, "states_at_fermi_level_per_eV_per_atom": 0.16, "unenhanced_sommerfeld_coefficient_mJ_per_K2_per_mol_of_atoms": 0.37, "density_g_per_cm3": 6.07, "volume_Å3_per_atom": 22.26, "magnetic_order": "antiferromagnetic", "kind_of_order_is_decided_in_this_method": true, "net_moment_μB_per_formula_unit": 0.0, "formation_energy_with_spin_orbit_eV_per_atom": -0.364, "band_gap_with_spin_orbit_eV": 0.0, "states_at_fermi_level_with_spin_orbit_per_eV_per_atom": 0.17, "dimensions_of_bonding": 2, "is_polar": true, "nearest_neighbours_Å": {"Co–Cl": 2.32, "Co–Br": 2.41, "Co–Te": 2.5}, "neighbours": {"Co1": "2 Cl at 2.32 Å and 4 Te (2 at 2.50 and 2 at 2.63 Å) [CoCl₂Te₄ octahedron, angles 82 to 100°]", "Co2": "2 Br at 2.41 Å and 4 Te (2 at 2.50 and 2 at 2.62 Å) [CoBr₂Te₄ octahedron, angles 82 to 97°]", "Te1": "4 Co (2 at 2.50 and 2 at 2.63 Å)", "Te2": "4 Co (2 at 2.50 and 2 at 2.62 Å)", "Br": "2 Co at 2.41 Å (95° apart)", "Cl": "2 Co at 2.32 Å (100° apart)"}, "shortest_distances_of_other_pairs_Å": {"Co–Co": 3.56}, "lowest_mixture_of_other_formulas": [{"formula": "CoTe2", "space_group": "Pnnm", "share_of_atoms": 0.5, "formation_energy_eV_per_atom": -0.192, "structure_is_from": "the Materials Project"}, {"formula": "CoBr2", "space_group": "P-3m1", "share_of_atoms": 0.25, "formation_energy_eV_per_atom": -0.627, "structure_is_from": "the Materials Project"}, {"formula": "CoCl2", "space_group": "R-3m", "share_of_atoms": 0.25, "formation_energy_eV_per_atom": -1.074, "structure_is_from": "the Materials Project"}], "energy_above_that_mixture_meV_per_atom": 154}, "structure": {"cell": {"a": 3.558, "b": 5.152, "c": 7.286}, "sites": [["Co", "1a", 0, 0, 0], ["Co", "1d", 0.5, 0.5, 0.3099], ["Te", "1b", 0, 0.5, 0.0695], ["Te", "1c", 0.5, 0, 0.2407], ["Br", "1b", 0, 0.5, 0.5333], ["Cl", "1c", 0.5, 0, 0.7957]], "relaxed_in": "r²SCAN+rVV10", "before_relaxation": {"source": "a calculated one, made by putting other elements into a structure from the Materials Project or the Crystallography Open Database and relaxing it with the learned potential PET-OMat", "space_group": "Pmm2", "cell": {"a": 3.587, "b": 5.139, "c": 8.534}, "sites": [["Co", "1a", 0, 0, 0], ["Co", "1d", 0.5, 0.5, 0.27], ["Te", "1b", 0, 0.5, 0.0651], ["Te", "1c", 0.5, 0, 0.2047], ["Br", "1b", 0, 0.5, 0.4647], ["Cl", "1c", 0.5, 0, 0.8239]]}}, "notes_on_the_results": {"notes": ["The states at the Fermi level are averaged over about 0.1 eV. Its bands overlap so little that this average may be what gives it most of them, so they and the Sommerfeld coefficient are only rough.", "The crystal's relaxation moved far from the starting structure.", "Through its 4 Te and 2 Cl, Co1 shares edges with 6 Co, and corners with 2 Co (Co–Te–Co 158°). Through its 4 Te and 2 Br, Co2 shares edges with 6 Co, and corners with 2 Co (Co–Te–Co 158°).", "The strongest bonds, judged by their lengths, form layers, and the shortest contact between those is Br–Cl at 3.67 Å.", "The formation energy is relative to ferromagnetic fcc Co (lower in r²SCAN+rVV10 than its usual form), trigonal Te, solid Br₂ and Cl₂ molecules.", "In its magnetic order, a distortion shifts atoms by up to 0.01 Å, which is averaged out in the structure that is given.", "It has no gap, as the valence and conduction bands overlap, by at least 0.06 eV.", "With spin–orbit coupling it has no gap, as the valence and conduction bands overlap by at least 0.07 eV. Without it there is none, as they overlap by at least 0.06 eV. The two overlaps come from different k-points, so a change in them needn't all be the coupling's."]}, "run_times": {"relaxation_and_ground_state": ["r²SCAN+rVV10 single point, 13 runs (6 atoms): from 12 s (60 k-points, spin-polarised) to 81 s (288 k-points, spin-polarised, light settings) on 4 vCPUs, summing to 9.2 min.", "r²SCAN+rVV10 single point, 15 runs (12 atoms, spin-polarised, light settings): from 8 s (160 k-points) to 35 s (144 k-points) on 16 vCPUs, summing to 5.8 min.", "r²SCAN+rVV10 relaxation, 9 runs (spin-polarised): from 38 s (6 atoms, 288 k-points, 5 steps) to 2.5 min (12 atoms, 128 k-points, 9 steps) on 16 vCPUs (Intel Xeon), summing to 11 min.", "r²SCAN+rVV10 single point with band energies, 3 runs (12 atoms, 320 k-points, spin-polarised): from 36 s (bands at 32 k-points) to 2.6 min (bands at 252 k-points) on 16 vCPUs (Intel Xeon), summing to 4.1 min.", "r²SCAN+rVV10 single point with density of states (12 atoms, 72 k-points, 576-point k-mesh for the density of states, spin-polarised): 47 s on 16 vCPUs (Intel Xeon).", "r²SCAN+rVV10+SOC single point with density of states (12 atoms, 72 k-points, 576-point k-mesh for the density of states): 2.5 min on 16 vCPUs (Intel Xeon).", "r²SCAN+rVV10+SOC single point with band energies (12 atoms, 72 k-points, bands at 15 k-points): 44 s on 16 vCPUs (Intel Xeon).", "Together these used 7.1 vCPU-hours."]}}